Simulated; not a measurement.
{"formula": "Ta3SeI4Br3", "space_group": "P3m1", "property": "band gap", "method": {"name": "HSE06, without phonons or spin–orbit coupling, but for the values that name the coupling", "program": "dft", "known_error": "We have no test on such crystals, and in our tests on other compounds of early transition metals HSE06 was usually wider than the measured gap, mostly an edge of absorption, by 0.4 to 1.0 eV."}, "notes": ["The change that spin–orbit coupling makes to the gap is from HSE06 made self-consistent with it.", "Coordinates of k are in the reciprocal axes of the conventional cell."], "structure": {"cell": {"a": 7.434, "c": 6.634}, "sites": [["Ta", "3d", 0.1293, 0.8707, 0], ["Se", "1a", 0, 0, 0.2865], ["I", "1b", "1/3", "2/3", 0.7729], ["I", "3d", 0.5026, 0.4974, 0.2337], ["Br", "3d", 0.8353, 0.1647, 0.7469]], "relaxed_in": "r²SCAN+rVV10", "starting_structure": "a calculated one, made by putting other elements into a structure from the Materials Project or the Crystallography Open Database and relaxing it with the learned potential PET-OMat"}, "values": {"band_gap_eV": 1.49, "gap_type": "direct", "valence_top_at": "M", "conduction_bottom_at": "M", "least_direct_gap_eV": 1.49, "band_gap_with_spin_orbit_eV": 1.46, "gap_type_with_spin_orbit": "indirect, but nearly direct", "least_direct_gap_with_spin_orbit_eV": 1.49}, "ground_state": {"method": "r²SCAN+rVV10", "program": "dft", "energy_above_hull_meV_per_atom": 0, "band_gap_eV": 0.94, "band_gap_with_spin_orbit_eV": 0.92, "magnetic_order": "none"}, "notes_on_the_results": {"notes": ["The valence bands are as high at a point near k = (0.33, 0, 0.08), to within 0.01 eV."]}, "run_times": {"this_property": ["HSE06 single point with band energies, 2 runs (11 atoms): 25 s (18 k-points, bands at 3 k-points) and 1.8 min (4×4×4 k-mesh, bands at 4 k-points) on 16 vCPUs.", "HSE06+SOC single point with band energies (11 atoms, 18 k-points, bands at 3 k-points): 90 s on 32 vCPUs (AMD EPYC).", "Together these used 83 vCPU-minutes."]}}